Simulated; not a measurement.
{"formula": "Mg4Pd3Cu", "space_group": "R-3m", "property": "orbital make-up of the electronic states", "method": {"name": "r²SCAN, with Löwdin's projections of the states", "program": "our DFT code", "known_error": "In our tests on 61 crystals, our DFT code and VASP agreed within 0.05 eV on a centre and 1 point on a share nine times in ten, but another choice of orbitals often changes a share by 10 to 60% of itself, and typically moves a centre by 0.1 eV, or by 0.3 for an early metal's d and 0.7 for a metal's p."}, "notes": ["Our DFT code projects the states on free atoms' orbitals, made orthogonal by Löwdin's method, and our own script averages over energy, so counts and shares are approximate.", "A shell's centre is the mean energy of the middle 80% of its filled states, over all its element's atoms, and its marks are the means around their 10% and 90% points. Its count includes its share of the bonds, so a formally empty shell has one too.", "Energies are from the Fermi level, and states are counted down to −12 eV. A shell may have gaps between its marks, so its centre is a mean and needn't be a level. Weight in a distant band can pull a mark far out, and the centre too.", "Densities of states are of both spins, and are converged to about 5%, except beside narrow peaks and in dips. Those at the Fermi level are averaged over about 0.1 eV, so beside a steep edge they take in its tail."], "caution": "Some of these results are doubtful; see the notes after them.", "structure": {"cell": {"a": 4.452, "c": 21.854}, "sites": [["Mg", "6c", 0, 0, 0.1249], ["Mg", "6c", 0, 0, 0.3748], ["Pd", "3a", 0, 0, 0], ["Pd", "6c", 0, 0, 0.2488], ["Cu", "3b", 0, 0, 0.5]], "relaxed_in": "r²SCAN", "starting_structure": "a calculated one from the Alexandria database"}, "values": {"filled_shells": {"Pd 4d": {"electrons_per_atom": 9.7, "centre_eV": -3.2, "lower_mark_eV": -4.4, "upper_mark_eV": -2.1}, "Cu 3d": {"electrons_per_atom": 9.9, "centre_eV": -3.04, "lower_mark_eV": -3.8, "upper_mark_eV": -2.4}}, "states_at_the_fermi_level_per_eV_per_atom": 0.33, "mean_states_per_eV_per_atom_in_ranges_from_the_fermi_level": {"−1.5 to 0 eV": 0.29, "−0.3 to 0 eV": 0.36, "0 to 0.3 eV": 0.34, "0 to 1.5 eV": 0.29}, "shares_at_the_fermi_level_percent": {"Pd 4d": 18, "Cu 3d": 3, "the rest": 79}, "states_at_the_fermi_level_per_eV_per_atom_of_its_element": {"Pd 4d": 0.16, "Cu 3d": 0.074}}, "ground_state": {"method": "r²SCAN", "program": "our DFT code", "energy_above_hull_meV_per_atom": 20, "magnetic_order": "none"}, "notes_on_the_results": {"notes": ["Within 1.5 eV of the Fermi level the density of states, per eV and atom and averaged over about 0.1 eV, is highest (0.41) at −0.55 eV. Within 1.5 eV of the Fermi level it is lowest (0.19) at −0.95 eV.", "The rest of the states lies in shells that aren't named, such as most elements' outer s, or in no orbital, as between the atoms. At the Fermi level it is so large that the named shells are a poor description. Most metals' empty p shells aren't projected on, so their neighbours' counts and shares take in part of that weight."]}, "run_times": {"this_property": ["Our DFT code, r²SCAN single point with density of states (8 atoms, 9×9×9 k-mesh, 17×17×17 k-mesh for the density of states): 22 s on 16 vCPUs (AMD EPYC)."]}}